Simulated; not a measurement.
{"formula": "Ba2AgZn3Sb4", "space_group": "P-4m2", "property": "Bader charges", "method": {"name": "r²SCAN+rVV10, with Bader's analysis of the density", "program": "our DFT code", "known_error": "In our tests on over 100 crystals, our DFT code's and VASP's mean charges of an element differed by 0.01 e in the median, and by about 0.3 e at most, in perchlorates, where our DFT code's match a calculation with all the electrons."}, "notes": ["Sites are numbered by element in the order of the structure's list, and are given only where an element's atoms differ by 0.05 e or more.", "A Bader charge is not an oxidation state: in a salt it's usually smaller, and in an alloy it also counts how the atoms share the space.", "Our own script averages the atoms' charges, and gives any maximum of the density on a bond between two like atoms of a non-metal or metalloid to those atoms.", "Electrons between the atoms, as in an electride, count as an atom's unless the density has a maximum there.", "The values leave out spin–orbit coupling."], "structure": {"cell": {"a": 5.023, "c": 10.391}, "sites": [["Ba", "2g", 0, 0.5, 0.2452], ["Ag", "1a", 0, 0, 0], ["Zn", "1b", 0.5, 0.5, 0], ["Zn", "2g", 0, 0.5, 0.6146], ["Sb", "1c", 0.5, 0.5, 0.5], ["Sb", "1d", 0, 0, 0.5], ["Sb", "2g", 0, 0.5, 0.8696]], "relaxed_in": "r²SCAN+rVV10", "starting_structure": "a calculated one from the Alexandria database"}, "values": {"mean_charges_e": {"Ba": 1.32, "Ag": -0.23, "Zn": 0.16, "Sb": -0.72}, "charges_of_unlike_sites_e": {"Sb1": -0.66, "Sb2": -0.66, "Sb3": -0.78}, "mean_basin_volumes_Å3": {"Ba": 27.4, "Ag": 22.7, "Zn": 17.7, "Sb": 32.9}}, "ground_state": {"method": "r²SCAN+rVV10", "program": "our DFT code", "energy_above_hull_meV_per_atom": 62, "magnetic_order": "none"}, "run_times": {"this_property": ["Our DFT code, r²SCAN+rVV10 single point with Bader charges (10 atoms, 384 k-points): 48 s on 4 vCPUs (AMD EPYC)."]}}